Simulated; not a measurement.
{"formula": "LiNiBO3", "space_group": "P-1", "property": "magnetic ground state among collinear orders", "method": {"name": "r²SCAN+U (U = 2.4 eV on Ni)", "program": "dft", "known_error": "On oxides and halides with a U in our tests, it told rightly whether a magnet has a net moment or is an antiferromagnet in 158 of 184, missed measured ordered moments by 0.3 μB on average, and gave an order to 10 of 11 that really have none. Its competing phases and elements may have used any of our builds. Put on one zero, their energies agreed within 0.13 meV per atom in nine of ten, but about one magnetic run in fifty ended in another state."}, "notes": ["The moments are spins alone, and a site's is that within a sphere whose radius is about 0.4 of its atom's shortest bond.", "A label such as O1 counts that element's sites, in the structure's order.", "In our tests on oxides of divalent Mn or Ni, the gap in r²SCAN with a U was mostly too narrow, by up to 1.8 eV."], "caution": "Some of these results are doubtful; see the notes after them.", "values": {"magnetic_order": "antiferromagnetic", "kind_of_order_is_decided_in_this_method": true, "net_moment_μB_per_formula_unit": 0.0, "site_moments_μB": {"Ni": [1.69, -1.69], "O1": [0.05, -0.05], "O3": [0.05, -0.05]}, "list_of_orders": [{"order": "the ground state's order (spins opposed in none of the Ni–Ni pairs at 3.03 Å, none at 3.08 Å, none at 4.24 Å and all at 4.37 Å)", "energy_meV_per_magnetic_atom": -8.5}, {"order": "spins opposed in none of the Ni–Ni pairs at 3.03 Å, all at 3.08 Å, none at 4.24 Å and none at 4.37 Å", "energy_meV_per_magnetic_atom": -6.3}, {"order": "spins opposed in none of the Ni–Ni pairs at 3.03 Å, none at 3.08 Å, all at 4.24 Å and none at 4.37 Å", "energy_meV_per_magnetic_atom": -6.1}, {"order": "spins opposed in all of the Ni–Ni pairs at 3.03 Å, none at 3.08 Å, none at 4.24 Å and none at 4.37 Å", "energy_meV_per_magnetic_atom": -5.5}, {"order": "parallel spins", "energy_meV_per_magnetic_atom": 0}]}, "structure": {"cell": {"a": 4.808, "b": 5.099, "c": 5.792, "alpha": 94.28, "beta": 112.71, "gamma": 116.52}, "sites": [["Li", "2i", 0.0534, 0.1104, 0.3217], ["Ni", "2i", 0.3241, 0.7375, 0.2491], ["B", "2i", 0.3079, 0.5954, 0.746], ["O", "2i", 0.1255, 0.6641, 0.8524], ["O", "2i", 0.2628, 0.307, 0.7094], ["O", "2i", 0.4962, 0.1876, 0.3434]], "relaxed_in": "r²SCAN+U (U = 2.4 eV on Ni)", "starting_structure": "a calculated one from the Materials Project"}, "ground_state": {"method": "r²SCAN+U", "program": "dft", "energy_above_hull_meV_per_atom": 54}, "notes_on_the_results": {"notes": ["By their coarse meshes of k-points, the list's energies can be several meV off.", "Another structure of this formula, one from the Materials Project in space group P-6, lies 19 meV per atom below the crystal.", "Spins are parallel out to 4.25 Å, and opposed in all of the Ni–Ni pairs at 4.39 Å and in all at 4.81 Å.", "This is the lowest state found from 17 collinear starts. The list's distances and energies, per Ni, are from rougher runs with fewer k-points, on the structure relaxed from parallel spins. With the two compared states relaxed and with the full k-points, this state lies 8.9 meV per Ni below parallel spins. The list leaves out further states, from −5.2 up."]}}